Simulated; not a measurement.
{"fragment": "F", "formula": "F", "face": "Rh(100)", "about": "Part of a network of reactions for the thermal atomic layer deposition of Rh on itself. The slab was cut from the crystal at rev-vdW-DF2's lattice (a = 3.811 Å), and is 7.6 Å thick, with its lowest 60% of atoms held. In rev-vdW-DF2 its surface energy is 14% above that of the lowest face that was tried, (111). In rev-vdW-DF2's tests of this slab with Cl, CO and an adatom, a finer k-mesh than the energies' moved an energy of adsorption by up to 0.01 eV (0.6%), a wider cell (where the site was the same) by 0.007 eV (0.4%), and more held layers by 0.02 eV (1.1%), where the percentages are of those energies' mean size.", "method": "Plane-wave PAW DFT. rev-vdW-DF2 made the structures and vibrations, from starts that learned potentials proposed, and r²SCAN+rVV10, optB88-vdW and RPBE are single points on those structures. optB88-vdW is close kin to rev-vdW-DF2, so their agreement shows little, and RPBE has no dispersion, so it binds large fragments too weakly. A star marks what is adsorbed. Each fragment is alone in its cell on a clean face, where a film that grows is crowded and rough. Energies are electronic, with no zero-point energy unless they say so. The slab is Rh80, with its lowest 48 atoms held, in a cell of 1.16 nm² by 22.5 Å, with a dipole correction. Its k-mesh is 2×2 shifted for structures and 3×3 for energies, which are extrapolated from a Gaussian smearing of 0.2 eV. Each energy had a search for lower electronic states. rev-vdW-DF2's also tested for a magnet, and the other methods have spin only where it found one. Free molecules and solids were relaxed in rev-vdW-DF2 too, in cells and meshes of their own, and each method has one cutoff for them and the slab. Atoms count as bonded within 1.22 times the sum of their covalent radii plus 0.1 Å, and hollows of different stacking aren't told apart. Wavenumbers are with the slab held still, so by the reduced mass the stretch of a bond to one of its atoms is too low, by up to about half where that atom is much the lighter.", "search": "The learned potential PET-MAD relaxed 32 starts, which were made by docking it at random sites. Another learned potential relaxed 48 more starts. DFT relaxed 3 of the proposed structures.", "known_errors": ["Against 9 binding energies of H, O and small molecules on Ru, Rh and Ir, derived from measurements, the mean absolute error was 0.33 eV (29% of the mean size) in rev-vdW-DF2, 0.49 (43%) in r²SCAN+rVV10, 0.33 (29%) in optB88-vdW and 0.29 (25%) in RPBE. In rev-vdW-DF2, all of them were too strong. RPBE's error is mostly that of NH₃ and two alkanes, which it binds too weakly or not at all. In rev-vdW-DF2, 7 differences between them of over 0.2 eV (0.61 on average) were 25% off, and 100% had the right sign. So rev-vdW-DF2 missed our pass mark (0.2 eV and 25%, with differences under 50% off and 85% right in sign). Trends between faces are barely tested. No measured case had a halogen, a precursor or a large ligand, or was on Mo or a compound.", "A random 75 early fragments were searched again, about three times as hard and from another seed. In rev-vdW-DF2 that found a state over 0.1 eV lower (3% of a mean formation energy) in 6 of them, by at most 0.8 eV. The larger ones among them had had about 50 to 65 starts on PET-MAD, where later ones have 112."], "adsorption_energy_eV": {"reaction": "F(g) → F*", "unpaired_electrons_in_the_gas": 1, "rev-vdW-DF2": -4.03, "r²SCAN+rVV10": -3.99, "optB88-vdW": -4.02, "RPBE": -3.53, "range": "0.50 eV, 13% of their mean size (0.04 eV without RPBE)", "signs": "agree"}, "formation_energy_eV": {"reaction": "HF(g) → F* + 0.5 H2(g)", "rev-vdW-DF2": -0.14, "r²SCAN+rVV10": -0.32, "optB88-vdW": -0.22, "RPBE": 0.15, "range": "0.47 eV, 227% of their mean size (0.18 eV without RPBE)", "signs": "differ, but only by RPBE's"}, "desorption": {"about": "Whole, by detailed balance with an ideal gas, assuming that every collision sticks with no barrier, on 15 sites a nm². It may react sooner. The adsorbate's atoms vibrate harmonically on a rigid slab, with imaginary modes and those under 50 cm⁻¹ raised to that, which understates the entropy of what is loosely bound.", "°C": [200, 300, 400], "rev-vdW-DF2_zero_point_change_on_adsorbing_eV": 0.04, "free_energy_of_adsorption_at_10_Pa_eV": {"rev-vdW-DF2": [-3.03, -2.82, -2.62], "r²SCAN+rVV10": [-2.99, -2.79, -2.58], "optB88-vdW": [-3.02, -2.81, -2.61], "RPBE": [-2.53, -2.32, -2.12]}, "log10_rate_constant_per_s": {"rev-vdW-DF2": [-28.0, -20.6, -15.4], "r²SCAN+rVV10": [-27.6, -20.3, -15.2], "optB88-vdW": [-27.9, -20.5, -15.3], "RPBE": [-22.6, -16.2, -11.7], "range": [5.4, 4.4, 3.7], "range_without_RPBE": [0.4, 0.3, 0.2]}}, "in_rev-vdW-DF2": {"bonded": "F to 2 Rh", "bonds_to_the_slab_Å": {"F1–Rh(s)": [2.1, 2.1]}, "bader_charge_e": -0.61, "work_function_eV": {"clean": 5.37, "with_it": 5.55}, "d_band_centre_of_the_bonded_atoms_when_clean_eV": -1.69, "largest_move_of_a_slab_atom_Å": 0.09, "wavenumbers_cm-1": "87 226 357", "poses_and_their_eV_above_it_on_the_structures_mesh": [["F to 2 Rh", 0.0], ["F to 1 Rh", 0.29]], "structure_Å": "F1 0.00 0.00 1.62; Rh(s) 1.41 0.00 0.06; Rh(s) -1.41 0.00 0.06"}, "run_times": ["a search for a fragment's poses with the learned potential PET-MAD (81 atoms): 88 s on 16 vCPUs (Intel Xeon).", "relaxations with a learned potential, and not DFT (81 atoms): 3 s on one shared H100.", "rev-vdW-DF2 relaxation of a slab, 4 runs (80 to 81 atoms): 67 to 231 s each on 16 vCPUs (AMD EPYC, Intel Xeon).", "rev-vdW-DF2 single point on a slab, with a search for lower electronic states, 3 runs (80 to 81 atoms): 26 to 2,268 s each on 16 vCPUs (AMD EPYC, Intel Xeon).", "r²SCAN+rVV10 single point on a slab, with a search for lower electronic states, 2 runs (80 to 81 atoms): 309 to 563 s each on 16 vCPUs (Intel Xeon).", "optB88-vdW single point on a slab, with a search for lower electronic states, 2 runs (80 to 81 atoms): 60 to 98 s each on 16 vCPUs (Intel Xeon).", "RPBE single point on a slab, with a search for lower electronic states, 2 runs (80 to 81 atoms): 41 to 56 s each on 16 vCPUs (AMD EPYC, Intel Xeon).", "rev-vdW-DF2 force constants of an adsorbate by finite differences in the DFT code (81 atoms): 150 s on 16 vCPUs (Intel Xeon)."]}